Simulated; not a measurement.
{"material": "amorphous Si₅₄Na₃₀Al₁₆ oxide", "nominal_atomic_percent": {"Al": 6.48, "Na": 12.15, "O": 59.51, "Si": 21.86}, "how_its_cells_were_made": "The learned potential PET-MAD-S 1.6 cooled 6 melts of about 100 atoms (starting temperature 3600 to 4200 K) at 79 to 93 K/ps, with its pressure corrected to DFT's, to 45% of their starting temperature, and then to 300 K in a few ps. VASP, in r²SCAN+rVV10 without spin, then relaxed each glass's atoms and volume at 0 K. Springs kept the hot anions from pairing. So fast a quench leaves more disorder than a real glass has, and the composition may really crystallise or unmix.", "cell": "Number 3 of 6. One cell's values scatter about the glass's.", "atoms_in_the_cell": {"Al": 6, "Na": 12, "O": 59, "Si": 22}, "structure": {"method": "A learned potential's quench, last relaxed in r²SCAN+rVV10 by our DFT code.", "cubic_cell_side_angstrom": 11.273, "positions_angstrom": {"Al": [[7.91, 7.54, 3.86], [9.64, 4.04, 5.27], [1.99, 4.31, 9.38], [5.4, 8.15, 2.67], [0.92, 0.32, 7.4], [8.5, 2.23, 3.45]], "Na": [[5.43, 7.06, 5.64], [0.23, 0.08, 1.8], [3.71, 6.94, 11.09], [0.48, 3.2, 3.16], [6.4, 3.29, 5.8], [8.99, 6.04, 0.34], [7.37, 10.51, 4.82], [7.04, 4.83, 2.78], [10.8, 8.94, 5.94], [0.63, 5.37, 6.1], [8.5, 3.43, 9.25], [9.08, 0.51, 7.62]], "O": [[10.66, 5.0, 4.15], [7.88, 5.52, 8.43], [5.02, 1.6, 7.2], [1.4, 8.84, 1.32], [6.5, 7.69, 7.82], [11.25, 0.85, 8.81], [1.17, 7.46, 5.79], [2.12, 4.44, 7.6], [10.27, 9.28, 1.84], [3.64, 8.66, 5.53], [9.08, 0.91, 4.45], [6.0, 9.52, 10.14], [3.63, 4.22, 9.92], [1.63, 0.33, 10.81], [6.57, 0.59, 9.14], [8.23, 9.27, 0.31], [7.32, 8.09, 5.45], [5.94, 8.03, 1.0], [0.6, 8.12, 9.04], [9.09, 7.62, 7.4], [8.76, 6.29, 2.62], [1.24, 2.88, 9.93], [3.59, 3.11, 5.68], [9.72, 5.04, 6.7], [2.92, 7.71, 7.82], [1.62, 10.03, 7.64], [7.6, 2.28, 7.42], [7.02, 1.92, 2.53], [2.29, 1.34, 7.1], [10.86, 7.36, 0.02], [2.58, 9.96, 3.49], [6.21, 0.3, 0.5], [4.18, 0.2, 10.09], [7.94, 10.02, 7.1], [10.97, 0.12, 6.16], [3.69, 7.88, 2.21], [10.68, 2.68, 5.52], [6.25, 6.86, 3.5], [1.47, 5.83, 10.12], [3.37, 5.95, 5.84], [3.41, 10.29, 1.0], [5.56, 5.81, 9.57], [9.64, 7.5, 4.53], [5.95, 3.1, 9.27], [10.77, 1.59, 0.12], [7.48, 7.31, 10.26], [8.14, 3.64, 4.47], [3.9, 0.21, 5.28], [0.1, 6.9, 2.52], [0.42, 1.05, 3.71], [9.64, 2.77, 2.2], [4.81, 4.54, 7.45], [5.18, 9.64, 3.71], [9.71, 4.08, 11.07], [7.84, 9.08, 2.96], [8.59, 0.05, 1.76], [10.35, 6.02, 9.06], [8.18, 2.02, 0.12], [2.76, 9.26, 9.96]], "Si": [[5.75, 11.12, 10.29], [3.4, 4.48, 6.62], [10.67, 1.14, 4.91], [7.74, 8.49, 6.94], [4.96, 4.36, 9.09], [6.87, 8.57, 11.11], [2.8, 9.21, 2.06], [0.59, 1.46, 10.17], [9.31, 6.08, 7.82], [2.95, 10.67, 10.77], [0.01, 8.07, 1.43], [1.99, 8.82, 8.58], [9.63, 2.72, 0.57], [3.65, 1.5, 6.3], [2.67, 7.49, 6.19], [8.7, 9.71, 1.78], [3.83, 9.99, 4.55], [0.22, 6.8, 9.89], [6.81, 6.62, 8.97], [6.3, 1.87, 8.2], [10.15, 6.38, 3.49], [7.43, 1.08, 1.21]]}}, "density": {"method": "The volume that VASP's r²SCAN+rVV10 gave after the learned potential's quench.", "known_error": "It was 4% from the measured density (root mean square) in 45 oxide glasses and dense films.", "g_per_cm3": 2.32}, "thermal_conductivity": {"method": "Calculated by the harmonic theory of Allen and Feldman, in r²SCAN+rVV10 without spin, by our plane-wave PAW DFT code. That relaxed the cell's atoms again at its volume, to 0.003 eV/Å, and found its force constants by perturbation theory, at 500 eV and Γ. They were interpolated to 4×4×4 wavevectors, with the long-ranged forces of the Born charges. A mode's diffusivity sums its couplings to the others by the heat flux, and we gave that sum's delta function a Gaussian's standard deviation of 1.4 meV, which is four spacings of the lower half of the modes. The modes have Bose–Einstein statistics, and the structure is frozen at every temperature. Anharmonicity, the long free paths of sound waves, any electrons' heat and a film's interfaces are left out.", "known_error": "It usually reads low, and it failed its check on films. For about 55 bulk oxide glasses at room temperature, it gave a median 0.8 of the measured value, and 0.65 to 1.1 for eight in ten. About a quarter of those were measured as diffusivities, which we multiplied by our own heat capacities. For 19 oxide and nitride films the median was 0.8 too, but that range was 0.5 to 1.6, and it predicted the changes between one laboratory's films no better than assuming none. In–Zn and In–Ga–Zn oxides read 0.45 to 0.75, and no oxide of Hf or Zr could be checked. Other temperatures are nearly unchecked, and the cold values can be much lower still, as Si₃N₄'s was at 100 K.", "at_300_k_w_per_m_k": 0.817, "along_x_y_and_z_at_300_k_w_per_m_k": [0.754, 0.834, 0.864], "by_temperature_w_per_m_k": {"100 K": 0.426, "150 K": 0.583, "200 K": 0.689, "250 K": 0.763, "300 K": 0.817, "400 K": 0.89, "500 K": 0.935, "600 K": 0.964}}, "dielectric_response": {"method": "Perturbation theory in r²SCAN+rVV10 by our DFT code, on a shifted 2×2×2 mesh, with the ions' part from the harmonic modes at Γ. One soft mode can dominate that part in a cell.", "known_error": "These weren't themselves checked against measurements. In 356 oxide cells both constants were a median 2% above those of a method in VASP, whose static constant erred by about 25% against measured oxides. That one was 1.6 to 1.8 times too high for five of nine films with much La or Zr, and only 0.4 to 0.6 of the four highest measured constants, those of Nb₂O₅, SrTa₂O₆, LaLuO₃ and a bismuth borate.", "electronic_dielectric_constant": 2.19, "static_dielectric_constant": 5.64, "mean_born_charges_e": {"Al": 2.55, "Na": 1.06, "O": -1.61, "Si": 3.04}}, "run_times": ["r²SCAN+rVV10 relaxation, perturbation theory with a field and Allen–Feldman sums in our DFT code (99 atoms): 413 s on 16 vCPUs (AMD EPYC)."]}